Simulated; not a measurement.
{"formula": "SrIn2Se4", "space_group": "Fddd", "property": "point defect", "of": {"defect": "Mn on In's site", "site": ["In", "32h", 0.0883, 0.0001, 0.9458]}, "method": {"name": "r²SCAN+rVV10 supercell at one k-point, searched from several starting structures in PBEsol, corrected for its size, and set against HSE06's band edges", "program": "VASP 6.6.1, with our DFT code for the band edges and the permittivity, and pydefect 0.10.1 for the correction", "known_error": "Twenty-nine levels of Ti to Cu, nearly all in tetrahedral semiconductors, were 0.2 eV from measured ones on average, but both in gaps of over 3.5 eV were 0.8 too high; formation energies were 0.5 eV off for Schottky and Frenkel pairs, nearly all in halides, and a like calculation of neutral oxygen vacancies was 0.8 eV off."}, "notes": ["Charges from +4 to −2 were calculated, in a supercell of 56 atoms whose images lie 12.9 Å apart. There, at one mean-value k-point, away from Γ, VASP relaxed 43 defect structures with PBEsol, and then, with r²SCAN+rVV10, the best at each charge that the defect held. A relaxation stops, often at its first step in the second functional, once it is predicted to gain under 4 meV more in the first or 8 meV in the second, and that gain is counted. One that runs out of steps may have up to 50 meV left. The size correction (after Kumagai and Oba) uses a static permittivity of 8.7 to 11.7 by axis. Of two sites it is on the one that is lowest at a charge of +4, by 0.17 eV in PBEsol. Its other charges were started only there, and on another site its levels may differ.", "Where Mn has a partly filled d or f shell, its levels are less sure, since r²SCAN misplaces such a shell.", "The remaining notes are on the crystal's structure and ground state.", "The gap in r²SCAN+rVV10 is typically 20 to 30% too narrow, by our tests."], "caution": "Some of these results are doubtful; see the notes after them.", "values": {"host_band_gap_eV": 2.55, "stable_charges": [1, 0, -1], "transition_levels": [{"charges": "+1/0", "above_valence_band_eV": 0.43, "below_conduction_band_eV": 2.12}, {"charges": "0/-1", "above_valence_band_eV": 0.91, "below_conduction_band_eV": 1.64}], "formation_energy_with_fermi_level_at_valence_band_top_eV": {"+2": 0.55, "+1": 0.38, "0": 0.81, "-1": 1.72}, "formation_energy_with_fermi_level_in_mid_gap_eV": 0.44, "growth_for_these_energies": {"favours_the_defect": "most", "chemical_potentials_from_elements_at_0_K_eV": {"Mn": -1.67, "In": -1.54}, "in_equilibrium_with": ["solid SrSe from the Materials Project", "solid MnSe from the Materials Project", "solid MnSe₂ (structure by analogy)"]}, "unpaired_electrons": {"+1": 3, "0": 4, "-1": 5}, "capture_of_a_carrier": {"charge_before": 0, "captures": "electron", "zero_phonon_line_eV": 1.64, "relaxation_energy_eV": null, "mean_phonon_energy_meV": null, "huang_rhys_factor": null, "classical_barrier_to_nonradiative_capture_eV": null, "emission_peak_if_radiative_eV": null, "emission_width_at_300_K_eV": null}}, "structure": {"origin_choice": 2, "cell": {"a": 13.551, "b": 21.907, "c": 21.977}, "sites": [["Sr", "8a", 0.125, 0.125, 0.125], ["Sr", "8b", 0.125, 0.125, 0.625], ["Sr", "16f", 0.125, 0.3722, 0.125], ["In", "32h", 0.0883, 0.0001, 0.9458], ["In", "32h", 0.1248, 0.2506, 0.4888], ["Se", "32h", 0.0014, 0.0901, 0.4999], ["Se", "32h", 0.0012, 0.3409, 0.2498], ["Se", "32h", 0.0094, 0.0014, 0.1577], ["Se", "32h", 0.0178, 0.2514, 0.5889]], "relaxed_in": "r²SCAN+rVV10", "starting_structure": "a calculated one from the Materials Project"}, "ground_state": {"method": "r²SCAN+rVV10", "program": "our DFT code", "energy_above_hull_meV_per_atom": 0, "magnetic_order": "none"}, "notes_on_the_results": {"notes": ["Aligned by the mean electrostatic potential, HSE06's valence-band top lies 0.26 eV below r²SCAN+rVV10's, and its conduction-band bottom 0.16 eV above r²SCAN+rVV10's, whose gap is 2.13 eV with the supercell's settings. Unless it is said below, a deep level stays put while those edges move, so its depth changes by that edge's shift.", "At a charge of +1, with three unpaired electrons and 85% of the atoms' spin on one Mn, it has 4 Se at 2.35 Å, where In had 4 Se at 2.55 to 2.63 Å. At a charge of 0, with four unpaired electrons and 93% of the atoms' spin on one Mn, it has 4 Se at 2.42 to 2.46 Å, where In had 4 Se at 2.55 to 2.63 Å. At a charge of −1, with five unpaired electrons and 96% of the atoms' spin on one Mn, it has 4 Se at 2.51 to 2.56 Å, where In had 4 Se at 2.55 to 2.63 Å.", "At a charge of 0 the defect can capture an electron from the conduction-band bottom, which frees 1.64 eV. The energy that the atoms then give to phonons is too sensitive to the small forces that were left on the initial structure, so it isn't given, and nor is what follows from it. Any error in HSE06's gap passes into these energies. Transitions within Mn's own d or f shells weren't calculated.", "With the Fermi level at the valence-band top, the formation energy is 2.81 eV at a charge of +4 and 8.01 eV at −2. By these runs those charges are never stable, and in a larger cell the defect may not keep them.", "Elemental Mn is taken as antiferromagnetic, body-centred cubic δ-Mn. That came out below α-Mn, the real form at room temperature, in the collinear magnetic orders that we calculated. With the Fermi level less than 0.83 eV below the conduction-band bottom its energy is below zero, so it would form until it had pushed the Fermi level back.", "Only the nearest neighbours are listed, so longer bonds may be left out. HSE06 often makes so wide a gap too narrow, by a few tenths of an eV or, in the widest, by over 2 eV, so levels may lie further from one edge or both than is given, and one just inside the true gap may be missed. The edges' error also passes into the formation energies of charged states, and of those with a shallow or localised carrier."]}, "run_times": {"this_property": ["Our DFT code, r²SCAN single point, 2 runs (56 atoms): 53 s (2×2×2 k-mesh) and 74 s (3×3×3 k-mesh) on 4 vCPUs (Intel Xeon 6975P-C).", "Our DFT code, r²SCAN single point with band energies, 3 runs (56 atoms): from 82 s (3×3×3 k-mesh, bands at 4 k-points) to 6.0 min (2×2×2 k-mesh, bands at 12 k-points) on 4 vCPUs, summing to 11 min.", "Our DFT code, HSE06 single point with band energies (56 atoms, 4 k-points, bands at 2 k-points): 10 min on 32 vCPUs (AMD EPYC).", "Our DFT code, r²SCAN DFPT Γ-point phonons, permittivity and Born charges with their ground state (56 atoms, 16 k-points, further k-points of its own for the field's response): 14 min on 16 vCPUs (AMD EPYC).", "pydefect, finite-size charge corrections, 45 runs: 2 to 5 s each on 4 vCPUs (Intel Xeon), summing to 1.9 min.", "Its runs, timed or not, include those on the perfect crystal, and any on an element, but not those behind its hull of competing phases."]}}